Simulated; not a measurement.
{"formula": "Cs2ZnSn3Se8", "space_group": "P2_12_12_1", "property": "relaxed structure and ground state", "method": {"name": "r²SCAN+D4", "program": "dft", "in_general": "The crystal is relaxed with density functional theory in a plane-wave PAW code, using r²SCAN+D4, with spin. That is r²SCAN, a meta-GGA functional, with the D4 correction for dispersion forces. DFT starts from a learned potential's guess (PET-MAD or PET-OMat) where that lies near the starting structure, and from the starting structure too where the guess goes far. A few collinear magnetic orders are tried wherever a moment survives, and the relaxation keeps the starting symmetry unless such an order lowers it. All this is at 0 K, for perfectly ordered crystals, without zero-point energy, spin–orbit coupling or a Hubbard U. D4 adds an attraction between pairs of atoms, whose strength goes by their elements, their numbers of neighbours and their estimated charges, and a term for triples. For many elements the pairs' strength can change abruptly with the number of neighbours, which put steps of up to 40 meV per atom in the energies of their measured crystals as we scaled the cells. Such steps turned up with Be, Na, Mg, K, Ca, Cr, Mn, Fe, Co, Ni, Rb, Sr, Tc, Ru, Pd, In, Sn, Cs, Ba, Eu, Re, Os, Tl and Pb, though seldom with some of them. Smaller ones, of up to about 7 meV per atom, also turned up with some of the other elements, most often Mo and W."}, "notes": ["The dispersion term of r²SCAN+D4 can change abruptly with an atom's number of neighbours. As we scaled measured crystals' cells, this put steps of up to 7 meV per atom in the energies of some with Sn, and of up to 5 meV per atom in the energies of some with Cs. We didn't check this crystal or its elements' references for such a step. One could make its cell and energy wrong."], "values": {"volume_Å3_per_atom": 33.14, "density_g_per_cm3": 4.72, "formation_energy_eV_per_atom": -0.797, "band_gap_eV": 1.6, "least_direct_gap_eV": 1.6, "magnetic_order": "none"}, "structure": {"cell": {"a": 7.867, "b": 12.753, "c": 18.501}, "sites": [["Cs", "4a", 0.2199, 0.1854, 0.157], ["Cs", "4a", 0.2503, 0.1256, 0.5528], ["Zn", "4a", 0.0133, 1.0013, 0.3459], ["Sn", "4a", 0.0032, 0.4871, 0.6504], ["Sn", "4a", 0.2232, 0.4313, 0.9852], ["Sn", "4a", 0.2418, 0.4469, 0.3195], ["Se", "4a", 0.0067, 0.1179, 0.9569], ["Se", "4a", 0.0096, 0.1186, 0.743], ["Se", "4a", 0.0336, 0.8942, 0.2343], ["Se", "4a", 0.0391, 0.88, 0.4496], ["Se", "4a", 0.2317, 0.6209, 0.1556], ["Se", "4a", 0.2286, 0.3588, 0.8555], ["Se", "4a", 0.2383, 0.6263, 0.9498], ["Se", "4a", 0.2482, 0.13, 0.3512]], "relaxed_in": "r²SCAN+D4", "starting_structure": "a measured one from the Crystallography Open Database", "before_relaxation": {"space_group": "P2_12_12_1", "cell": {"a": 7.815, "b": 12.653, "c": 18.375}, "sites": [["Cs", "4a", 0.2308, 0.1818, 0.1561], ["Cs", "4a", 0.2489, 0.1285, 0.5534], ["Zn", "4a", 0.015, 0.9987, 0.3469], ["Sn", "4a", 0.0018, 0.4866, 0.6508], ["Sn", "4a", 0.2285, 0.4298, 0.9851], ["Sn", "4a", 0.2385, 0.4483, 0.3186], ["Se", "4a", 0.0099, 0.1189, 0.9552], ["Se", "4a", 0.0125, 0.1146, 0.7405], ["Se", "4a", 0.0327, 0.8893, 0.2356], ["Se", "4a", 0.0377, 0.8777, 0.4527], ["Se", "4a", 0.2321, 0.62, 0.1561], ["Se", "4a", 0.2399, 0.357, 0.8555], ["Se", "4a", 0.2422, 0.6245, 0.9492], ["Se", "4a", 0.2482, 0.1313, 0.3517]]}}, "measured": ["Measured at an unlisted temperature: a = 7.815 Å, b = 12.653 Å and c = 18.375 Å (Morris et al., Chemistry of Materials, 2013; COD 4001812). The relaxed volume is 2.2% larger. In the measured cell, the relaxed fractional coordinates put every atom within 0.10 Å of its measured place."], "notes_on_the_results": {"notes": ["Relaxed Cs₂ZnSn₃Se₈: space group P2_12_12_1, 56 atoms in the primitive cell, 33.14 Å³ per atom, 4.72 g/cm³", "Neighbours: Cs1 has 10 Se at 3.67 to 4.36 Å [1 more Se at 4.70 Å]. Cs2 has 9 Se at 3.70 to 4.05 Å. Zn has 4 Se (1 at 2.46, 2 at 2.47 and 1 at 2.48 Å) [ZnSe₄ tetrahedron, angles 100 to 117°]. Sn1, Sn2 and Sn3 have 4 Se at 2.48 to 2.60 Å [SnSe₄ tetrahedron, angles 96 to 117°]. Se1 and Se7 have 2 Sn at 2.55 to 2.60 Å (84 to 98° apart) and 3 Cs at 3.70 to 4.15 Å. Se2 and Se6 have 2 Sn at 2.55 to 2.59 Å (84 to 96° apart) and 2 Cs at 3.86 to 4.05 Å. Se3 and Se4 have 1 Sn at 2.48 Å, 1 Zn at 2.47 to 2.48 Å (Sn–Se–Zn 97 to 98°) and 3 Cs at 3.77 to 4.36 Å. Se5 has 1 Zn at 2.46 Å, 1 Sn at 2.50 Å (Zn–Se–Sn 108°) and 1 Cs at 3.75 Å. Se8 has 1 Zn at 2.47 Å, 1 Sn at 2.50 Å (Zn–Se–Sn 102°) and 2 Cs at 3.67 and 3.73 Å. The shortest Sn–Sn distance is 3.45 Å and Zn–Sn 3.72 Å.", "DFT ends in this structure both from the starting structure and from a learned potential's guess.", "Formation energy: −0.797 eV per atom, from bcc Cs (space group Im-3m), hcp Zn (space group P6_3/mmc), grey Sn (space group Fd-3m) and trigonal Se (space group P3_121).", "Magnetism: no moments survive from a start with parallel spins.", "Band gap (r²SCAN+D4): 1.60 eV, direct, at Γ."]}, "run_times": {"this_calculation": ["The learned potential PET-MAD, first guess at the structure, which DFT may not use (56 atoms): 26 s on 4 vCPUs (AMD EPYC).", "r²SCAN+D4 single point, 3 runs (56 atoms): from 52 s (6 k-points, spin-polarised) to 70 s (24 k-points) on 16 vCPUs (AMD EPYC), summing to 2.9 min.", "r²SCAN+D4 relaxation, 2 runs (56 atoms, 7 steps): 43 s (4 k-points) and 82 s (6 k-points) on 16 vCPUs (AMD EPYC).", "r²SCAN+D4 single point with band energies, 3 runs (56 atoms, 6 k-points): from 31 s (bands at 4 k-points) to 88 s (bands at 27 k-points) on 16 vCPUs (AMD EPYC), summing to 2.8 min.", "Together these used 2.1 vCPU-hours."]}}